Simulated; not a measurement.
{"material": "SnS₂ on Mo₀.₂₅W₀.₇₅Te₂", "family": "stacked monolayers of unlike semiconductors", "design": {"first": "Mo0.25W0.75Te2", "second": "SnS2"}, "what": "The band offsets of one monolayer on another. The barrier for an electron is the second sheet's conduction edge less the first's, and for a hole the first's valence edge less the second's. Where a sheet's two faces are of different elements, the one named last faces the other sheet. A polar sheet's free structure may be given either way up. No sheet's stability was tested. Structures are Cartesian, in Å.", "method": "Each free sheet is relaxed in r²SCAN+rVV10 within its structure type, after a rough relaxation in PBEsol. Its band edges against the vacuum are HSE06's, with r²SCAN's shift by spin–orbit coupling. A slightly strained common cell, relaxed in r²SCAN+rVV10, adds the dipole that joining makes. It stands for a twisted or incommensurate stack, on which the spacing and binding depend. The sheets' mixing of states and screening of each other are left out, as are excitons, and an alloy is one ordered cell. All is in VASP, without spin polarisation.", "check_against_measurements": {"summary": "No barrier for electrons was scored against a measurement in this family. Five between dichalcogenides of Mo, W or Pt were missed by 0.07 eV on average (Baranowski 2017, Li 2021, Catanzaro 2023, Zhao 2024, Zhang 2025). The one that was found for another sheet, from MoS₂ into BN, is converted from two measurements for holes that disagree (Xing 2020, Huberich 2026), and the calculation is 1.3 eV under their mean. The barrier for holes failed its check, mostly through doubtful measurements that it missed by up to 2.8 eV, as from WSe₂ into SnS₂ (Zribi 2019). It was 0.4 to 0.5 eV too small into BN from three dichalcogenides (Ulstrup 2019, Sushko 2020, Magorrian 2022), and 0.4 too large from MoSe₂ into PbI₂ (Xiao 2020). From WS₂ into GaS it is 0.97 eV, against 0.58 for stoichiometric GaS and 0.92 for a sulphur-poor film (Lu 2021). The least change below is a guess from those misses. No binding energy was checked.", "properties": {"barrier for electrons": {"bar": "unchecked", "least_change_taken_as_resolved": "0.6 eV"}}, "failed": {"barrier for holes": "an error in a change of 1.12 eV, against a bar of 0.35 and 1.07 for predicting no change, mostly through three doubtful measurements among nine"}}, "warnings": ["The telluride alloy is in its prismatic form. Grown crystals with over about 8% of W are distorted semimetals instead (Rhodes et al., arXiv:1610.02480)."], "caution": "Some of these results are doubtful; see the notes after them.", "first": {"name": "Mo0.25W0.75Te2", "formula": "MoW3Te8", "structure_type": "trigonal prisms, with the metals ordered in a 2×2 cell", "edges_against_the_facing_vacuum_eV": {"r2SCAN": {"valence": -4.885, "conduction": -3.723}, "HSE06": {"valence": -5.062, "conduction": -3.582}, "HSE06_with_spin_orbit_shift": {"valence": -4.825, "conduction": -3.601}}, "edges_in_this_cell's_zone": ["K", "K"], "gap_eV": 1.223, "least_direct_gap_eV": 1.223, "vacuum_rise_from_far_to_facing_side_eV": -0.0, "before_relaxing": {"symbols": ["Te", "Mo", "Te", "Te", "W", "Te", "Te", "W", "Te", "Te", "W", "Te"], "cell": [[7.1788, 0.0, 0.0], [-3.5894, 6.217023, 0.0], [0.0, 0.0, 17.58497]], "positions": [[0.0, 2.072341, 7.0], [0.0, 0.0, 8.792485], [0.0, 2.072341, 10.58497], [-1.7947, 5.180853, 7.0], [-1.7947, 3.108512, 8.792485], [-1.7947, 5.180853, 10.58497], [3.5894, 2.072341, 7.0], [3.5894, 0.0, 8.792485], [3.5894, 2.072341, 10.58497], [1.7947, 5.180853, 7.0], [1.7947, 3.108512, 8.792485], [1.7947, 5.180853, 10.58497]]}, "relaxed": {"symbols": ["Te", "Mo", "Te", "Te", "W", "Te", "Te", "W", "Te", "Te", "W", "Te"], "cell": [[7.085691, 0.0, 0.0], [-3.542846, 6.136389, 0.0], [0.0, 0.0, 17.596653]], "positions": [[-0.0, 2.044153, 7.0], [-0.0, 0.0, 8.798326], [-0.0, 2.044153, 10.596653], [-1.772557, 5.114312, 7.0], [-1.767593, 3.070406, 8.798326], [-1.772557, 5.114312, 10.596653], [3.542846, 2.045463, 7.002985], [-0.0, 6.131966, 8.798326], [3.542846, 2.045463, 10.593668], [1.772557, 5.114312, 7.0], [1.767593, 3.070406, 8.798326], [1.772557, 5.114312, 10.596653]]}}, "second": {"name": "SnS2", "formula": "SnS2", "structure_type": "octahedra, like CdI₂", "edges_against_the_facing_vacuum_eV": {"r2SCAN": {"valence": -7.094, "conduction": -5.125}, "HSE06": {"valence": -7.396, "conduction": -4.936}, "HSE06_with_spin_orbit_shift": {"valence": -7.391, "conduction": -4.934}}, "edges_in_this_cell's_zone": ["0.28 Å⁻¹ from Γ", "M"], "gap_eV": 2.457, "least_direct_gap_eV": 2.74, "vacuum_rise_from_far_to_facing_side_eV": 0.0, "before_relaxing": {"symbols": ["S", "Sn", "S"], "cell": [[3.4892, 0.0, 0.0], [-1.7446, 3.021736, 0.0], [0.0, 0.0, 16.753491]], "positions": [[-0.0, 2.014491, 7.0], [0.0, 0.0, 8.376745], [1.7446, 1.007245, 9.753491]]}, "relaxed": {"symbols": ["S", "Sn", "S"], "cell": [[3.656027, 0.0, 0.0], [-1.828014, 3.166213, 0.0], [0.0, 0.0, 16.933342]], "positions": [[-0.0, 2.110808, 7.0], [-0.0, 0.0, 8.466671], [1.828014, 1.055404, 9.933342]]}}, "alignment": "type II or III, which this method doesn't settle. In the free sheets the conduction edge of SnS₂ is 0.11 eV below the valence edge of Mo₀.₂₅W₀.₇₅Te₂, and with the dipole it is 0.00 eV above", "barriers_from_first_into_second_eV": {"electron": -1.222, "hole": 2.456}, "stack": {"principal_strains": [[0.0067, 0.0067], [-0.0066, -0.0066]], "spacing_A": 3.661, "rigid_binding_meV_per_A2": 14.79, "rise_of_second_sheet_by_the_dipole_eV": 0.11, "before_relaxing": {"symbols": ["Te", "Mo", "Te", "Te", "W", "Te", "Te", "W", "Te", "Te", "W", "Te", "Te", "Mo", "Te", "Te", "W", "Te", "Te", "W", "Te", "Te", "W", "Te", "Te", "Mo", "Te", "Te", "W", "Te", "Te", "W", "Te", "Te", "W", "Te", "Te", "Mo", "Te", "Te", "W", "Te", "Te", "W", "Te", "Te", "W", "Te", "Te", "Mo", "Te", "Te", "W", "Te", "Te", "W", "Te", "Te", "W", "Te", "Te", "Mo", "Te", "Te", "W", "Te", "Te", "W", "Te", "Te", "W", "Te", "Te", "Mo", "Te", "Te", "W", "Te", "Te", "W", "Te", "Te", "W", "Te", "S", "Sn", "S", "S", "Sn", "S", "S", "Sn", "S", "S", "Sn", "S", "S", "Sn", "S", "S", "Sn", "S", "S", "Sn", "S", "S", "Sn", "S", "S", "Sn", "S", "S", "Sn", "S", "S", "Sn", "S", "S", "Sn", "S", "S", "Sn", "S", "S", "Sn", "S", "S", "Sn", "S", "S", "Sn", "S", "S", "Sn", "S", "S", "Sn", "S", "S", "Sn", "S", "S", "Sn", "S", "S", "Sn", "S", "S", "Sn", "S", "S", "Sn", "S", "S", "Sn", "S", "S", "Sn", "S", "S", "Sn", "S", "S", "Sn", "S"], "cell": [[18.87254, 0.0, 0.0], [-9.436268, 16.344101, 0.0], [0.0, 0.0, 24.021995]], "positions": [[10.111585, 1.945976, 7.0], [12.132348, 2.334872, 8.798326], [10.111585, 1.945976, 10.596653], [-2.022487, 15.95371, 7.0], [9.433355, 0.003365, 8.798326], [-2.022487, 15.95371, 10.596653], [9.436271, 5.448034, 7.002985], [6.070546, 1.168278, 8.798326], [9.436271, 5.448034, 10.593668], [6.739331, 3.114159, 7.0], [8.760794, 3.498101, 8.798326], [6.739331, 3.114159, 10.596653], [8.763547, 8.95059, 7.0], [10.78431, 9.339486, 8.798326], [8.763547, 8.95059, 10.596653], [6.065743, 6.614224, 7.0], [8.085318, 7.00798, 8.798326], [6.065743, 6.614224, 10.596653], [8.088233, 12.452649, 7.002985], [4.722508, 8.172893, 8.798326], [8.088233, 12.452649, 10.593668], [5.391293, 10.118774, 7.0], [7.412756, 10.502716, 8.798326], [5.391293, 10.118774, 10.596653], [3.371392, 4.280847, 7.0], [5.392155, 4.669743, 8.798326], [3.371392, 4.280847, 10.596653], [0.673588, 1.944481, 7.0], [2.693163, 2.338237, 8.798326], [0.673588, 1.944481, 10.596653], [2.696078, 7.782906, 7.002985], [-0.669647, 3.503149, 8.798326], [2.696078, 7.782906, 10.593668], [-0.000862, 5.449031, 7.0], [2.020601, 5.832973, 8.798326], [-0.000862, 5.449031, 10.596653], [7.415509, 15.955205, 7.0], [0.0, 0.0, 8.798326], [7.415509, 15.955205, 10.596653], [4.717705, 13.618839, 7.0], [6.73728, 14.012595, 8.798326], [4.717705, 13.618839, 10.596653], [16.176464, 3.113163, 7.002985], [3.374471, 15.177507, 8.798326], [16.176464, 3.113163, 10.593668], [13.479523, 0.779288, 7.0], [15.500986, 1.163229, 8.798326], [13.479523, 0.779288, 10.596653], [2.023354, 11.285462, 7.0], [4.044117, 11.674358, 8.798326], [2.023354, 11.285462, 10.596653], [-0.67445, 8.949096, 7.0], [1.345125, 9.342852, 8.798326], [-0.67445, 8.949096, 10.596653], [1.34804, 14.787521, 7.002985], [-2.017684, 10.507764, 8.798326], [1.34804, 14.787521, 10.593668], [-1.3489, 12.453646, 7.0], [0.672563, 12.837587, 8.798326], [-1.3489, 12.453646, 10.596653], [-3.368801, 6.615719, 7.0], [-1.348038, 7.004615, 8.798326], [-3.368801, 6.615719, 10.596653], [12.805936, 4.279353, 7.0], [14.82551, 4.673109, 8.798326], [12.805936, 4.279353, 10.596653], [-4.044115, 10.117778, 7.002985], [11.462701, 5.838021, 8.798326], [-4.044115, 10.117778, 10.593668], [12.131485, 7.783902, 7.0], [14.152949, 8.167844, 8.798326], [12.131485, 7.783902, 10.596653], [-4.716839, 13.620334, 7.0], [-2.696076, 14.00923, 8.798326], [-4.716839, 13.620334, 10.596653], [11.457898, 11.283967, 7.0], [-5.395068, 11.677723, 8.798326], [11.457898, 11.283967, 10.596653], [4.044116, 0.778291, 7.002985], [10.114663, 12.842636, 8.798326], [4.044116, 0.778291, 10.593668], [-8.089093, 14.788517, 7.0], [-6.06763, 15.172459, 8.798326], [-8.089093, 14.788517, 10.596653], [14.988643, 0.170001, 17.021995], [16.037117, 1.986011, 15.555324], [13.940168, 1.986012, 14.088653], [11.84322, 5.618034, 17.021995], [12.891695, 7.434045, 15.555324], [10.794745, 7.434046, 14.088653], [11.843219, 1.986012, 17.021995], [12.891694, 3.802022, 15.555324], [10.794745, 3.802023, 14.088653], [2.406951, 14.698091, 17.021995], [12.891694, 0.17, 15.555324], [10.794744, 0.170001, 14.088653], [8.697797, 11.066068, 17.021995], [9.746272, 12.882079, 15.555324], [7.649322, 12.882079, 14.088653], [8.697797, 7.434046, 17.021995], [9.746271, 9.250056, 15.555324], [7.649322, 9.250057, 14.088653], [8.697796, 3.802023, 17.021995], [9.746271, 5.618034, 15.555324], [7.649322, 5.618034, 14.088653], [8.697796, 0.170001, 17.021995], [9.74627, 1.986011, 15.555324], [7.649321, 1.986012, 14.088653], [5.552374, 12.882079, 17.021995], [6.600849, 14.69809, 15.555324], [4.503899, 14.69809, 14.088653], [5.552373, 9.250057, 17.021995], [6.600848, 11.066067, 15.555324], [4.503899, 11.066068, 14.088653], [5.552373, 5.618034, 17.021995], [6.600848, 7.434045, 15.555324], [4.503898, 7.434046, 14.088653], [5.552373, 1.986012, 17.021995], [6.600847, 3.802022, 15.555324], [4.503898, 3.802023, 14.088653], [-3.883896, 14.698091, 17.021995], [6.600847, 0.17, 15.555324], [4.503897, 0.170001, 14.088653], [2.40695, 11.066068, 17.021995], [3.455425, 12.882079, 15.555324], [1.358476, 12.882079, 14.088653], [2.40695, 7.434046, 17.021995], [3.455424, 9.250056, 15.555324], [1.358475, 9.250057, 14.088653], [2.406949, 3.802023, 17.021995], [3.455424, 5.618034, 15.555324], [1.358475, 5.618034, 14.088653], [2.406949, 0.170001, 17.021995], [3.455424, 1.986011, 15.555324], [1.358474, 1.986012, 14.088653], [-0.738473, 12.882079, 17.021995], [0.310002, 14.69809, 15.555324], [-1.786948, 14.69809, 14.088653], [-0.738473, 9.250057, 17.021995], [0.310001, 11.066067, 15.555324], [-1.786948, 11.066068, 14.088653], [-0.738474, 5.618034, 17.021995], [0.310001, 7.434045, 15.555324], [-1.786948, 7.434046, 14.088653], [-0.738474, 1.986012, 17.021995], [0.31, 3.802022, 15.555324], [-1.786949, 3.802023, 14.088653], [8.697798, 14.698091, 17.021995], [0.31, 0.17, 15.555324], [17.085591, 0.170001, 14.088653], [-3.883897, 11.066068, 17.021995], [-2.835422, 12.882079, 15.555324], [-4.932371, 12.882079, 14.088653], [-3.883897, 7.434046, 17.021995], [-2.835422, 9.250056, 15.555324], [-4.932372, 9.250057, 14.088653], [14.988643, 3.802023, 17.021995], [-2.835423, 5.618034, 15.555324], [13.940168, 5.618034, 14.088653], [-7.02932, 12.882079, 17.021995], [-5.980845, 14.69809, 15.555324], [-8.077794, 14.69809, 14.088653], [11.84322, 9.250057, 17.021995], [-5.980846, 11.066067, 15.555324], [10.794746, 11.066068, 14.088653]]}, "relaxed": {"symbols": ["Te", "Mo", "Te", "Te", "W", "Te", "Te", "W", "Te", "Te", "W", "Te", "Te", "Mo", "Te", "Te", "W", "Te", "Te", "W", "Te", "Te", "W", "Te", "Te", "Mo", "Te", "Te", "W", "Te", "Te", "W", "Te", "Te", "W", "Te", "Te", "Mo", "Te", "Te", "W", "Te", "Te", "W", "Te", "Te", "W", "Te", "Te", "Mo", "Te", "Te", "W", "Te", "Te", "W", "Te", "Te", "W", "Te", "Te", "Mo", "Te", "Te", "W", "Te", "Te", "W", "Te", "Te", "W", "Te", "Te", "Mo", "Te", "Te", "W", "Te", "Te", "W", "Te", "Te", "W", "Te", "S", "Sn", "S", "S", "Sn", "S", "S", "Sn", "S", "S", "Sn", "S", "S", "Sn", "S", "S", "Sn", "S", "S", "Sn", "S", "S", "Sn", "S", "S", "Sn", "S", "S", "Sn", "S", "S", "Sn", "S", "S", "Sn", "S", "S", "Sn", "S", "S", "Sn", "S", "S", "Sn", "S", "S", "Sn", "S", "S", "Sn", "S", "S", "Sn", "S", "S", "Sn", "S", "S", "Sn", "S", "S", "Sn", "S", "S", "Sn", "S", "S", "Sn", "S", "S", "Sn", "S", "S", "Sn", "S", "S", "Sn", "S", "S", "Sn", "S"], "cell": [[18.87254, 0.0, 0.0], [-9.436268, 16.344101, 0.0], [0.0, 0.0, 24.19929]], "positions": [[10.111736, 1.946144, 7.002606], [12.131662, 2.334457, 8.793621], [10.11055, 1.945944, 10.586989], [-2.022259, 15.954059, 7.002093], [9.432441, 0.005882, 8.792635], [-2.022897, 15.957451, 10.583961], [9.436394, 5.447946, 7.007161], [6.072366, 1.170966, 8.790953], [9.437277, 5.448376, 10.582151], [6.739323, 3.114699, 7.002272], [8.760091, 3.496626, 8.793107], [6.737421, 3.116325, 10.585061], [8.764018, 8.950125, 7.0018], [10.786272, 9.339015, 8.791313], [8.76709, 8.949436, 10.582593], [6.065697, 6.613972, 7.002601], [8.084794, 7.008612, 8.792477], [6.065526, 6.614353, 10.586557], [8.088256, 12.452089, 7.005173], [4.724483, 8.171848, 8.792711], [8.091325, 12.44929, 10.571942], [5.391175, 10.118441, 7.002257], [7.413484, 10.498415, 8.790191], [5.393687, 10.115213, 10.584911], [3.37139, 4.281285, 7.002075], [5.391308, 4.670268, 8.793154], [3.366482, 4.282235, 10.583963], [0.673049, 1.944681, 7.000879], [2.689798, 2.341186, 8.78947], [0.668576, 1.944839, 10.577547], [2.69597, 7.782934, 7.00753], [-0.670467, 3.504033, 8.790352], [2.694676, 7.782364, 10.58343], [-0.001331, 5.449528, 7.002369], [2.017935, 5.831467, 8.792247], [-0.004519, 5.449044, 10.585399], [7.415221, 15.95508, 7.000686], [-0.001501, -9.8e-05, 8.788105], [7.413559, 15.950901, 10.57643], [4.717356, 13.618261, 7.001787], [6.735928, 14.011592, 8.788818], [4.719022, 13.61409, 10.582445], [16.175841, 3.113319, 7.006321], [3.376475, 15.176267, 8.791824], [16.17305, 3.110937, 10.577795], [13.47896, 0.779331, 7.002], [15.498309, 1.160282, 8.790123], [13.478681, 0.775203, 10.583931], [2.023562, 11.285297, 7.002912], [4.044748, 11.672283, 8.792867], [2.024154, 11.283598, 10.58801], [-0.674489, 8.949083, 7.003017], [1.343698, 9.344156, 8.793605], [-0.674108, 8.950828, 10.588624], [1.348037, 14.787555, 7.007207], [-2.0143, 10.509531, 8.792706], [1.348573, 14.786237, 10.581939], [-1.348606, 12.454043, 7.002525], [0.672956, 12.835747, 8.79301], [-1.346819, 12.456008, 10.58617], [-3.368739, 6.615797, 7.002678], [-1.349049, 7.00535, 8.793803], [-3.369235, 6.616517, 10.58681], [12.805646, 4.279184, 7.002546], [14.822794, 4.674702, 8.792538], [12.805781, 4.278795, 10.586613], [-4.043615, 10.117856, 7.006682], [11.465214, 5.838218, 8.792897], [-4.040867, 10.121317, 10.579384], [12.131681, 7.783869, 7.002217], [14.153331, 8.166723, 8.792329], [12.135163, 7.784863, 10.58468], [-4.716114, 13.620726, 7.000989], [-2.694636, 14.011408, 8.791805], [-4.715376, 13.625061, 10.578342], [11.458342, 11.283548, 7.000823], [-5.394144, 11.68089, 8.7895], [11.462626, 11.286087, 10.577513], [4.04422, 0.778966, 7.005495], [10.117894, 12.842237, 8.787307], [4.041007, 0.782094, 10.57348], [-8.089206, 14.788793, 7.0], [-6.067889, 15.172481, 8.787649], [-8.088945, 14.789251, 10.572539], [14.989182, 0.170062, 17.196139], [16.037628, 1.987146, 15.722616], [13.941296, 1.989013, 14.242285], [11.843255, 5.618569, 17.193689], [12.891659, 7.434087, 15.719645], [10.790947, 7.432087, 14.240786], [11.843733, 1.986594, 17.193955], [12.892097, 3.803011, 15.718834], [10.795352, 3.802593, 14.238875], [2.407126, 14.695597, 17.195214], [12.892095, 0.169445, 15.721254], [10.793421, 0.171611, 14.240959], [8.696637, 11.066296, 17.196745], [9.746464, 12.882376, 15.725967], [7.646399, 12.887677, 14.249094], [8.697837, 7.433796, 17.194747], [9.746402, 9.249988, 15.722436], [7.644983, 9.253671, 14.243744], [8.698357, 3.802258, 17.194442], [9.746516, 5.618096, 15.718518], [7.649563, 5.618827, 14.240517], [8.698303, 0.168333, 17.194852], [9.746056, 1.98608, 15.719535], [7.650973, 1.981981, 14.242532], [5.550571, 12.881312, 17.196869], [6.600895, 14.697357, 15.724105], [4.501288, 14.705046, 14.243311], [5.550228, 9.250922, 17.195384], [6.599507, 11.065925, 15.722985], [4.500303, 11.071917, 14.239766], [5.551517, 5.618177, 17.194966], [6.599443, 7.433648, 15.720679], [4.505653, 7.436709, 14.239335], [5.551797, 1.98464, 17.196676], [6.600272, 3.801359, 15.720109], [4.509759, 3.800696, 14.2438], [-3.883878, 14.696708, 17.197408], [6.600853, 0.169313, 15.721888], [4.507297, 0.164783, 14.248382], [2.406551, 11.065698, 17.194828], [3.45507, 12.880431, 15.720191], [1.356106, 12.883194, 14.237793], [2.40667, 7.435653, 17.195638], [3.454197, 9.249998, 15.719117], [1.358484, 9.25127, 14.236237], [2.40706, 3.801767, 17.197167], [3.453973, 5.618369, 15.720618], [1.363927, 5.61738, 14.241494], [2.407065, 0.170374, 17.19929], [3.455551, 1.987038, 15.724414], [1.365969, 1.986144, 14.248874], [-0.737021, 12.87976, 17.19588], [0.310334, 14.696567, 15.720112], [-1.788806, 14.69423, 14.242822], [-0.737021, 9.250715, 17.195115], [0.311063, 11.065743, 15.719024], [-1.79013, 11.060665, 14.238871], [-0.737795, 5.619098, 17.195903], [0.310496, 7.434675, 15.719791], [-1.785303, 7.432118, 14.239209], [-0.736989, 1.986647, 17.19809], [0.309827, 3.803123, 15.723038], [-1.779814, 3.803742, 14.244331], [8.698017, 14.698787, 17.199133], [0.309325, 0.170364, 15.726956], [17.088875, 0.176052, 14.25007], [-3.88342, 11.065517, 17.195937], [-2.833988, 12.881949, 15.721775], [-4.935991, 12.874604, 14.247952], [-3.884226, 7.433966, 17.194902], [-2.834602, 9.250872, 15.720924], [-4.935397, 9.24431, 14.241733], [14.988615, 3.80328, 17.195392], [-2.835249, 5.618804, 15.720132], [13.940308, 5.617447, 14.239078], [-7.029413, 12.882083, 17.198498], [-5.98016, 14.697709, 15.726057], [-8.078017, 14.696806, 14.252648], [11.843058, 9.248818, 17.196377], [-5.98065, 11.065939, 15.723323], [10.78765, 11.064703, 14.248497]]}}, "notes_on_the_results": {"warnings": ["Whatever its alignment is said to be, the junction has next to no gap, by HSE06's or r²SCAN's edges or at the k-points of the strained stack. Electrons can then cross between the sheets, which the stack's coarse k-mesh counts badly, so the dipole, the barriers and the type of alignment are unreliable."]}, "run_times": ["r²SCAN+rVV10 relaxation of a free sheet in VASP, on 5×5 k-points (12 atoms): 1,601 s on 16 vCPUs (AMD EPYC).", "r²SCAN and HSE06 bands of a free sheet in VASP, on 6×6 k-points (12 atoms): 385 s on 60 vCPUs (Intel Xeon).", "r²SCAN bands of a free sheet with spin–orbit coupling in VASP, on 6×6 k-points (12 atoms): 180 s on 60 vCPUs (Intel Xeon).", "r²SCAN+rVV10 relaxation of a free sheet in VASP, on 9×9 k-points (3 atoms): 256 s on 16 vCPUs (AMD EPYC).", "r²SCAN and HSE06 bands of a free sheet in VASP, on 18×18 k-points (3 atoms): 174 s on 16 vCPUs (Intel Xeon).", "r²SCAN bands of a free sheet with spin–orbit coupling in VASP, on 36×36 k-points (3 atoms): 240 s on 16 vCPUs (Intel Xeon).", "r²SCAN+rVV10 search for the stack's spacing in VASP, on 2×2 k-points (165 atoms): 21,226 s on 60 vCPUs (Intel Xeon).", "r²SCAN+rVV10 relaxation of the stack in VASP, on 2×2 k-points (165 atoms): 7,490 s on 60 vCPUs (Intel Xeon).", "r²SCAN+rVV10 energy and dipole of the stack in VASP, on 2×2 k-points (165 atoms): 5,516 s on 60 vCPUs (AMD EPYC).", "r²SCAN+rVV10 energy and dipole of the stack's lower sheet in VASP, on 2×2 k-points (84 atoms): 2,108 s on 60 vCPUs (Intel Xeon).", "r²SCAN+rVV10 energy and dipole of the stack's upper sheet in VASP, on 2×2 k-points (81 atoms): 1,165 s on 60 vCPUs (Intel Xeon)."]}